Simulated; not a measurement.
{"material": "Sb on InAs(110)", "family": "semiconductors under one contact", "design": {"semiconductor": "InAs", "face": "(110)", "contact": "Sb"}, "name": "Sb on InAs(110)", "semiconductor": "InAs", "semiconductor_face": "(110)", "contact": "Sb", "contact_structure": "arsenic type", "contact_space_group": "R-3m", "spin": "none, so any magnetic order is left out", "terminating_element": null, "segregated_element": null, "method": "Periodic cells of alternating semiconductor and contact, each with two interfaces and its own orientation of the contact, which takes the strain. The learned potential PET-MAD chose each cell's endings and arrangement. Our DFT code then relaxed all but the semiconductor's middle in r²SCAN (PAW, 480 eV). A barrier joins r²SCAN's Fermi level to the bulk's HSE06 band edges through the electrostatic potential in that middle, with spin–orbit coupling in the valence edge. It and the interface energy are means of the cell's two interfaces. The interface energy is against the bulk semiconductor and the strained contact, whose strain energy is the learned potential's, at the chemical potentials given, which are in the middle of any range that is left free, and against the pure element for any added atoms. That with no reservoir has each cell at the potentials that favour it least, of those that the two crystals allow. A relaxation has settled once its forces are under 0.12 eV/Å and the next step promises under 0.03 eV, or once they are under 0.35 eV/Å and two steps have gained under 0.03 eV.", "check_against_measurements": {"summary": "The calculated electron barriers were compared with 84 published values, for cleanly laid metals and a few silicides on 16 semiconductors, and their difference between two semiconductors under one contact was 0.42 eV off (root mean square), or 0.38 eV without two partly finished cases. Diamond, SiC, GaN and ZnO were then set aside, as their barriers had been 0.6 to 1.2 eV off in separate checks of changing the contact, and on the other eleven it was 0.30 eV off, against 0.58 eV for predicting none, with barriers that were 0.16 eV too low on average, and nearly 0.4 eV on ZnS, ZnTe and CdTe. The difference between two contacts on one III–V crystal was worse than predicting none, and so was that between two nitrides or other such compounds on Si or Ge. On Ge, counting a later comparison, six of the seven contacts that were calculated under 0.35 eV measure 0.49 to 0.60. The ordered alloys, InAs, GaSb, AlSb, AlP, BP, BAs, BeTe, CdSe, the polar faces of CdS, compound contacts on any of these but Si and Ge, hole barriers, interface energies and the effect of changing the face are unchecked.", "properties": {"electron barrier": {"bar": "missed, with an error in a change of 0.42 eV, against a bar of 0.40 and 1.50 for predicting no change, once two partly finished cases are counted", "least_change_taken_as_resolved": "0.45 eV"}}, "failed": {"a barrier's change between two contacts on one III–V crystal": "an error in a change of 0.22 eV, against a bar of 0.40 and 0.17 for predicting no change", "a barrier's change between two nitrides or other such compounds on Si or Ge": "an error in a change of 0.36 eV, against a bar of 0.40 and 0.26 for predicting no change"}}, "notes": ["arsenic's chemical potential is against its layers as r²SCAN relaxed them, which lie much further apart than in grey arsenic", "every interface is clean and at 0 K; the search lets the outer 3 to 4 Å of each crystal mix, which for a reactive metal can take up most or all of the contact, as that may be only 11 Å thick", "the search is short and can miss the lowest arrangement, and the barriers have no image lowering or band bending", "the k-mesh is shifted to leave out the zone's centre, so states at a band's very edge aren't sampled; a negative barrier means that the Fermi level lies in the band, and its size is rough", "VASP supplied the band edges' small steps from the k-mesh to the true extrema, and the spin–orbit shift"], "caution": "Some of these results are doubtful; see the notes after them.", "electron_barrier_eV": -0.54, "hole_barrier_eV": 0.79, "hse06_band_gap_eV": 0.25, "interface_energy_J_per_m2": 0.55, "interface_energy_with_no_reservoir_J_per_m2": 0.63, "values_are": "means over the cells", "cells_without_a_result": 0, "barrier_standard_error_eV": 0.1, "barrier_standard_error_is": "from the 0.14 eV by which such a contact's cells usually scatter", "chemical_potentials_against_the_elements_eV": {"In": -0.39, "As": -0.39, "Sb": 0.0}, "cells": [{"contact_face": "(01-12)", "contact_strains_percent": [3.7, -4.6], "area_angstrom2": 79.1, "formula": "As36In37Sb39", "electron_barrier_eV": -0.54, "hole_barrier_eV": 0.79, "interface_energy_J_per_m2": 0.5, "rough_electron_barriers_at_the_semiconductors_upper_and_lower_faces_from_the_field_in_its_middle_eV": [-0.72, -0.36], "k_mesh": [4, 2, 1], "largest_force_eV_per_angstrom": 0.112, "relaxation_settled": true, "thickest_mixed_layer_angstrom": 0.1, "contact_atoms": 39, "contact_atoms_over_3.6_angstrom_from_the_semiconductors": 27, "structure_from_the_learned_potential": {"lattice_angstrom": [[0.0, 6.108, 0.0], [-12.957, 0.0, 0.0], [2.655, 0.343, 41.949]], "species": ["Sb", "Sb", "Sb", "Sb", "Sb", "Sb", "In", "Sb", "As", "As", "As", "In", "In", "In", "In", "As", "As", "As", "In", "In", "As", "In", "In", "In", "As", "As", "In", "As", "In", "As", "In", "As", "In", "As", "In", "As", "In", "As", "In", "As", "In", "As", "In", "As", "In", "As", "In", "As", "In", "As", "In", "As", "In", "As", "In", "As", "In", "As", "In", "As", "In", "As", "In", "In", "In", "As", "As", "As", "As", "As", "In", "As", "In", "In", "In", "In", "In", "As", "As", "As", "Sb", "Sb", "Sb", "Sb", "Sb", "Sb", "Sb", "Sb", "Sb", "Sb", "Sb", "Sb", "Sb", "Sb", "Sb", "Sb", "Sb", "Sb", "Sb", "Sb", "Sb", "Sb", "Sb", "Sb", "Sb", "Sb", "Sb", "Sb", "Sb", "Sb", "Sb", "Sb"], "cartesian_positions_angstrom": [[-10.422, 5.11, -14.957], [-7.021, 2.208, -14.446], [-0.847, 2.239, -14.796], [-3.852, 5.219, -14.45], [-4.12, 2.221, -14.84], [-0.98, 5.157, -14.424], [-10.886, 2.116, -14.582], [-7.559, 5.134, -14.634], [-10.81, 1.404, -11.966], [-2.114, 1.79, -11.902], [-6.476, 1.54, -11.869], [-8.602, -0.033, -11.802], [-4.158, 0.136, -11.763], [-0.166, 0.032, -11.74], [-10.813, 2.977, -9.804], [-4.297, 4.619, -9.7], [-8.667, 4.521, -9.71], [0.023, 4.543, -9.681], [-2.152, 3.061, -9.638], [-6.457, 3.124, -9.717], [-10.79, 1.536, -7.581], [-8.646, 6.111, -7.554], [-12.932, 6.107, -7.542], [-4.326, 6.127, -7.528], [-2.15, 1.507, -7.524], [-6.483, 1.539, -7.591], [-10.797, 3.054, -5.399], [0.0, 4.581, -5.399], [-6.478, 3.054, -5.399], [-8.638, 4.581, -5.399], [-2.16, 3.054, -5.399], [-4.319, 4.581, -5.399], [-8.638, 0.0, -3.239], [-10.797, 1.527, -3.239], [-4.319, 0.0, -3.239], [-6.478, 1.527, -3.239], [0.0, 0.0, -3.239], [-2.16, 1.527, -3.239], [-6.478, 3.054, -1.08], [-8.638, 4.581, -1.08], [-2.16, 3.054, -1.08], [-4.319, 4.581, -1.08], [-10.797, 3.054, -1.08], [0.0, 4.581, -1.08], [-4.319, 0.0, 1.08], [-6.478, 1.527, 1.08], [0.0, 0.0, 1.08], [-2.16, 1.527, 1.08], [-8.638, 0.0, 1.08], [-10.797, 1.527, 1.08], [-2.16, 3.054, 3.239], [-4.319, 4.581, 3.239], [-10.797, 3.054, 3.239], [0.0, 4.581, 3.239], [-6.478, 3.054, 3.239], [-8.638, 4.581, 3.239], [0.0, 0.0, 5.399], [-2.16, 1.527, 5.399], [-8.638, 0.0, 5.399], [-10.797, 1.527, 5.399], [-4.319, 0.0, 5.399], [-6.478, 1.527, 5.399], [-2.164, 3.05, 7.544], [-6.47, 3.083, 7.521], [-10.809, 3.061, 7.534], [-8.647, 4.579, 7.577], [-4.309, 4.592, 7.593], [-0.007, 4.573, 7.54], [-2.15, 1.519, 9.717], [-6.473, 1.44, 9.642], [-4.281, 6.097, 9.768], [-10.825, 1.569, 9.724], [-8.693, 6.159, 9.687], [-12.952, 6.086, 9.686], [-6.567, 3.072, 11.633], [-1.942, 3.054, 11.826], [-10.952, 3.136, 11.835], [-4.311, 4.44, 11.891], [-0.005, 4.823, 11.961], [-8.653, 4.626, 11.876], [-10.936, 2.134, 14.55], [-1.269, 5.265, 14.937], [-4.484, 2.114, 14.762], [-7.859, 5.251, 14.407], [-8.046, 2.059, 14.544], [-1.632, 2.113, 14.553], [-4.875, 5.14, 14.431], [-11.32, 5.247, 14.968], [-4.816, 2.063, 17.622], [-1.602, 5.277, 17.831], [-11.284, 2.346, 18.018], [-8.054, 5.217, 17.793], [-10.946, 5.268, 17.826], [-7.73, 2.066, 17.488], [-4.48, 5.252, 17.898], [-1.267, 2.361, 18.025], [-8.08, 2.305, 20.979], [-4.826, 5.236, 20.826], [-1.585, 2.348, 20.92], [-11.307, 5.542, 21.251], [-1.268, 5.548, 21.235], [-10.974, 2.336, 20.923], [-7.755, 5.225, 20.704], [-4.485, 2.333, 21.057], [-11.345, 2.607, 24.276], [-8.075, 5.444, 24.129], [-4.83, 2.303, 23.961], [-1.612, 5.553, 24.157], [-4.492, 5.532, 24.244], [-1.319, 2.624, 24.261], [-10.983, 5.525, 24.182], [-7.766, 2.273, 23.92]]}, "structure_relaxed_in_r2scan": {"lattice_angstrom": [[0.0, 6.108, 0.0], [-12.957, 0.0, 0.0], [2.752, 0.031, 42.2]], "species": ["Sb", "Sb", "Sb", "Sb", "Sb", "Sb", "In", "Sb", "As", "As", "As", "In", "In", "In", "In", "As", "As", "As", "In", "In", "As", "In", "In", "In", "As", "As", "In", "As", "In", "As", "In", "As", "In", "As", "In", "As", "In", "As", "In", "As", "In", "As", "In", "As", "In", "As", "In", "As", "In", "As", "In", "As", "In", "As", "In", "As", "In", "As", "In", "As", "In", "As", "In", "In", "In", "As", "As", "As", "As", "As", "In", "As", "In", "In", "In", "In", "In", "As", "As", "As", "Sb", "Sb", "Sb", "Sb", "Sb", "Sb", "Sb", "Sb", "Sb", "Sb", "Sb", "Sb", "Sb", "Sb", "Sb", "Sb", "Sb", "Sb", "Sb", "Sb", "Sb", "Sb", "Sb", "Sb", "Sb", "Sb", "Sb", "Sb", "Sb", "Sb", "Sb", "Sb"], "cartesian_positions_angstrom": [[-10.396, 5.223, -15.132], [-7.121, 2.211, -14.446], [-0.928, 2.184, -14.795], [-3.894, 5.233, -14.526], [-4.208, 2.215, -14.783], [-0.929, 5.234, -14.548], [-11.039, 2.311, -14.522], [-7.512, 5.27, -14.736], [-10.818, 1.396, -11.991], [-2.126, 1.768, -11.857], [-6.431, 1.562, -11.889], [-8.559, 0.05, -11.756], [-4.131, 0.071, -11.832], [-0.197, -0.014, -11.836], [-10.83, 2.973, -9.824], [-4.304, 4.628, -9.688], [-8.677, 4.522, -9.719], [0.013, 4.55, -9.703], [-2.166, 3.051, -9.634], [-6.454, 3.13, -9.732], [-10.792, 1.54, -7.584], [-8.649, 6.114, -7.568], [-12.928, 6.096, -7.568], [-4.33, 6.136, -7.539], [-2.146, 1.502, -7.508], [-6.491, 1.546, -7.59], [-10.797, 3.054, -5.399], [0.0, 4.581, -5.399], [-6.478, 3.054, -5.399], [-8.638, 4.581, -5.399], [-2.16, 3.054, -5.399], [-4.319, 4.581, -5.399], [-8.638, 0.0, -3.239], [-10.797, 1.527, -3.239], [-4.319, 0.0, -3.239], [-6.478, 1.527, -3.239], [0.0, 0.0, -3.239], [-2.16, 1.527, -3.239], [-6.478, 3.054, -1.08], [-8.638, 4.581, -1.08], [-2.16, 3.054, -1.08], [-4.319, 4.581, -1.08], [-10.797, 3.054, -1.08], [0.0, 4.581, -1.08], [-4.319, 0.0, 1.08], [-6.478, 1.527, 1.08], [0.0, 0.0, 1.08], [-2.16, 1.527, 1.08], [-8.638, 0.0, 1.08], [-10.797, 1.527, 1.08], [-2.16, 3.054, 3.239], [-4.319, 4.581, 3.239], [-10.797, 3.054, 3.239], [0.0, 4.581, 3.239], [-6.478, 3.054, 3.239], [-8.638, 4.581, 3.239], [0.0, 0.0, 5.399], [-2.16, 1.527, 5.399], [-8.638, 0.0, 5.399], [-10.797, 1.527, 5.399], [-4.319, 0.0, 5.399], [-6.478, 1.527, 5.399], [-2.163, 3.047, 7.565], [-6.468, 3.092, 7.52], [-10.807, 3.063, 7.548], [-8.647, 4.59, 7.578], [-4.305, 4.601, 7.596], [-0.008, 4.578, 7.535], [-2.127, 1.55, 9.748], [-6.464, 1.439, 9.617], [-4.246, 6.122, 9.776], [-10.837, 1.59, 9.733], [-8.708, 6.181, 9.697], [-12.946, 6.07, 9.708], [-6.542, 3.22, 11.47], [-1.931, 3.026, 11.947], [-10.977, 3.076, 11.942], [-4.288, 4.48, 11.907], [-0.005, 4.816, 11.964], [-8.68, 4.628, 11.869], [-11.026, 2.163, 14.665], [-1.294, 5.223, 14.96], [-4.514, 2.14, 14.771], [-7.866, 5.229, 14.384], [-8.133, 2.168, 14.61], [-1.641, 2.158, 14.702], [-4.869, 5.18, 14.437], [-11.331, 5.211, 14.984], [-4.83, 2.108, 17.663], [-1.573, 5.254, 17.912], [-11.298, 2.213, 18.173], [-8.096, 5.193, 17.825], [-11.012, 5.248, 17.89], [-7.783, 2.122, 17.531], [-4.47, 5.192, 17.949], [-1.295, 2.219, 18.192], [-8.074, 2.184, 21.053], [-4.82, 5.243, 20.891], [-1.56, 2.229, 21.117], [-11.298, 5.277, 21.331], [-1.289, 5.29, 21.336], [-10.993, 2.208, 21.097], [-7.782, 5.233, 20.762], [-4.478, 2.21, 21.181], [-11.276, 2.253, 24.486], [-8.058, 5.226, 24.214], [-4.78, 2.204, 24.109], [-1.564, 5.329, 24.296], [-4.464, 5.282, 24.348], [-1.272, 2.277, 24.511], [-10.991, 5.286, 24.269], [-7.748, 2.168, 24.014]]}}, {"contact_face": "(10-11)", "contact_strains_percent": [6.3, -6.2], "area_angstrom2": 52.8, "formula": "As24In26Sb24", "electron_barrier_eV": -0.53, "hole_barrier_eV": 0.78, "interface_energy_J_per_m2": 0.61, "k_mesh": [4, 4, 1], "largest_force_eV_per_angstrom": 0.028, "relaxation_settled": true, "thickest_mixed_layer_angstrom": 0.3, "contact_atoms": 24, "contact_atoms_over_3.6_angstrom_from_the_semiconductors": 16, "structure_from_the_learned_potential": {"lattice_angstrom": [[4.319, 6.108, 0.0], [-4.319, 6.108, 0.0], [-2.023, -0.783, 42.462]], "species": ["Sb", "Sb", "Sb", "Sb", "Sb", "In", "In", "Sb", "As", "As", "As", "In", "In", "In", "As", "In", "As", "In", "As", "In", "As", "In", "As", "In", "As", "In", "As", "In", "As", "In", "As", "In", "As", "In", "As", "In", "As", "In", "As", "In", "As", "As", "In", "In", "As", "In", "As", "In", "As", "As", "In", "In", "As", "In", "As", "In", "Sb", "Sb", "Sb", "Sb", "Sb", "Sb", "Sb", "Sb", "Sb", "Sb", "Sb", "Sb", "Sb", "Sb", "Sb", "Sb", "Sb", "Sb"], "cartesian_positions_angstrom": [[2.014, 6.714, -15.794], [-0.634, 6.102, -14.945], [-1.901, 8.67, -14.418], [0.318, 10.471, -14.448], [-1.683, 2.754, -13.961], [0.003, 5.99, -12.09], [0.01, 11.893, -11.987], [-2.21, 7.662, -11.8], [2.213, 7.395, -11.811], [-0.042, 4.595, -9.806], [0.074, 10.632, -9.684], [2.201, 9.059, -9.707], [2.147, 3.191, -9.546], [-0.016, 6.094, -7.586], [-2.161, 7.629, -7.531], [0.023, 12.202, -7.549], [2.17, 7.585, -7.542], [-2.16, 9.162, -5.399], [0.0, 10.689, -5.399], [-2.16, 3.054, -5.399], [0.0, 4.581, -5.399], [-4.319, 6.108, -3.239], [-2.16, 7.635, -3.239], [0.0, 6.108, -3.239], [2.16, 7.635, -3.239], [2.16, 3.054, -1.08], [0.0, 10.689, -1.08], [-2.16, 3.054, -1.08], [0.0, 4.581, -1.08], [-4.319, 6.108, 1.08], [-2.16, 7.635, 1.08], [0.0, 6.108, 1.08], [2.16, 7.635, 1.08], [-2.16, 9.162, 3.239], [0.0, 10.689, 3.239], [-2.16, 3.054, 3.239], [0.0, 4.581, 3.239], [-4.319, 6.108, 5.399], [-2.16, 7.635, 5.399], [0.0, 6.108, 5.399], [2.16, 7.635, 5.399], [-0.007, 4.548, 7.512], [-2.151, 9.174, 7.525], [2.139, 9.154, 7.565], [-0.003, 10.71, 7.61], [-0.008, 6.108, 9.603], [-2.15, 7.628, 9.672], [-0.002, 0.022, 9.78], [2.139, 7.635, 9.772], [-0.017, 4.512, 11.706], [-2.144, 9.178, 11.774], [2.082, 9.202, 11.902], [-0.034, 10.753, 12.034], [0.051, 6.269, 13.584], [-2.25, 7.554, 13.872], [0.002, 11.873, 14.508], [2.258, 7.788, 14.505], [-1.374, 9.264, 15.672], [-0.531, 5.14, 16.186], [0.632, 7.662, 17.016], [-3.058, 5.604, 17.346], [0.919, 3.08, 17.728], [2.094, 5.297, 19.21], [-2.292, 3.549, 19.282], [-1.463, 7.623, 19.645], [-0.326, 5.2, 20.874], [-0.333, 9.914, 20.973], [0.461, 1.351, 21.263], [1.541, 7.4, 22.854], [-2.747, 5.707, 23.281], [1.037, 3.561, 22.993], [-0.903, 7.642, 24.505], [3.374, 6.148, 24.794], [-1.217, 2.933, 24.678]]}, "structure_relaxed_in_r2scan": {"lattice_angstrom": [[4.319, 6.108, 0.0], [-4.319, 6.108, 0.0], [-2.16, -0.858, 42.531]], "species": ["Sb", "Sb", "Sb", "Sb", "Sb", "In", "In", "Sb", "As", "As", "As", "In", "In", "In", "As", "In", "As", "In", "As", "In", "As", "In", "As", "In", "As", "In", "As", "In", "As", "In", "As", "In", "As", "In", "As", "In", "As", "In", "As", "In", "As", "As", "In", "In", "As", "In", "As", "In", "As", "As", "In", "In", "As", "In", "As", "In", "Sb", "Sb", "Sb", "Sb", "Sb", "Sb", "Sb", "Sb", "Sb", "Sb", "Sb", "Sb", "Sb", "Sb", "Sb", "Sb", "Sb", "Sb"], "cartesian_positions_angstrom": [[2.105, 6.777, -15.772], [-0.53, 6.089, -14.986], [-1.888, 8.605, -14.49], [0.293, 10.461, -14.46], [-1.67, 2.802, -13.898], [-0.051, 6.048, -12.112], [-0.06, 11.869, -11.992], [-2.299, 7.666, -11.839], [2.17, 7.422, -11.796], [-0.04, 4.627, -9.808], [0.057, 10.618, -9.668], [2.218, 9.076, -9.702], [2.125, 3.173, -9.576], [-0.026, 6.094, -7.596], [-2.171, 7.639, -7.532], [0.015, 12.201, -7.559], [2.163, 7.594, -7.535], [-2.16, 9.162, -5.399], [0.0, 10.689, -5.399], [-2.16, 3.054, -5.399], [0.0, 4.581, -5.399], [-4.319, 6.108, -3.239], [-2.16, 7.635, -3.239], [0.0, 6.108, -3.239], [2.16, 7.635, -3.239], [2.16, 3.054, -1.08], [0.0, 10.689, -1.08], [-2.16, 3.054, -1.08], [0.0, 4.581, -1.08], [-4.319, 6.108, 1.08], [-2.16, 7.635, 1.08], [0.0, 6.108, 1.08], [2.16, 7.635, 1.08], [-2.16, 9.162, 3.239], [0.0, 10.689, 3.239], [-2.16, 3.054, 3.239], [0.0, 4.581, 3.239], [-4.319, 6.108, 5.399], [-2.16, 7.635, 5.399], [0.0, 6.108, 5.399], [2.16, 7.635, 5.399], [-0.023, 4.561, 7.512], [-2.166, 9.178, 7.526], [2.127, 9.149, 7.577], [-0.016, 10.718, 7.595], [-0.034, 6.12, 9.615], [-2.188, 7.637, 9.657], [-0.038, 0.016, 9.785], [2.11, 7.653, 9.774], [-0.053, 4.502, 11.677], [-2.153, 9.179, 11.781], [2.027, 9.239, 11.914], [-0.076, 10.812, 12.036], [-0.086, 6.169, 13.654], [-2.334, 7.56, 13.866], [-0.025, 11.837, 14.608], [2.168, 7.721, 14.381], [-1.477, 9.321, 15.646], [-0.376, 5.303, 16.363], [0.712, 7.945, 16.909], [-2.975, 5.561, 17.411], [0.968, 3.081, 17.858], [2.177, 5.342, 19.275], [-2.199, 3.583, 19.394], [-1.439, 7.57, 19.593], [-0.199, 5.214, 20.992], [-0.356, 9.889, 20.945], [0.578, 1.206, 21.295], [1.536, 7.4, 22.87], [-2.624, 5.663, 23.376], [1.138, 3.42, 22.983], [-0.846, 7.662, 24.574], [3.387, 6.056, 24.7], [-1.108, 2.868, 24.651]]}}], "notes_on_the_results": {"notes": ["at electron barriers under 0.11 eV the Fermi level is inside r²SCAN's own conduction band, whose electrons may hold the barrier up", "the search could add or remove atoms at the chemical potentials given, as if from a reservoir, and the interface energy includes what that gained; had the two crystals been their only source, with pure elements left over, the same cells would give 0.63 J/m², or less if those elements reacted in turn"]}, "run_times": ["structure search with the learned potential PET-MAD, 2 runs (74 to 112 atoms): 347 to 543 s each on 16 vCPUs (Intel Xeon).", "r²SCAN relaxation in our DFT code, 2 runs (74 to 112 atoms): 103 to 419 s each on 16 vCPUs (AMD EPYC).", "r²SCAN single point in our DFT code (112 atoms): 674 s on 16 vCPUs (AMD EPYC).", "r²SCAN single point in our DFT code (74 atoms): 79 s on 16 vCPUs (AMD EPYC)."]}